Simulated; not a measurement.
{"formula": "Cr2Rh3Zn", "space_group": "Pmmm", "property": "Bader charges", "method": {"name": "r²SCAN, with Bader's analysis of the density", "program": "our DFT code", "known_error": "In our tests on over 100 crystals, our DFT code's and VASP's mean charges of an element differed by 0.01 e in the median, and by about 0.3 e at most, in perchlorates, where our DFT code's match a calculation with all the electrons."}, "notes": ["Sites are numbered by element in the order of the structure's list, and are given only where an element's atoms differ by 0.05 e or more.", "A Bader charge is not an oxidation state: in a salt it's usually smaller, and in an alloy it also counts how the atoms share the space.", "Our own script averages the atoms' charges, and gives any maximum of the density on a bond between two like atoms of a non-metal or metalloid to those atoms.", "Electrons between the atoms, as in an electride, count as an atom's unless the density has a maximum there.", "The remaining notes are on the crystal's structure and ground state.", "r²SCAN puts the magnetic metals Cr, Fe and Co too low in energy beside many of their compounds, so one that has been made can seem unstable, most of all where that element is among its competing phases.", "r²SCAN can give a metal moments that are too large, or that the real one lacks, and can choose the wrong order.", "r²SCAN's large moments on Cr made several metals' volumes over 5% too large in our tests."], "values": {"mean_charges_e": {"Cr": 0.89, "Rh": -0.71, "Zn": 0.35}, "charges_of_unlike_sites_e": {"Rh1": -0.82, "Rh2": -0.66}, "mean_basin_volumes_Å3": {"Cr": 10.1, "Rh": 16.6, "Zn": 11.1}}, "structure": {"cell": {"a": 2.786, "b": 3.487, "c": 8.348}, "sites": [["Cr", "2q", 0, 0, 0.1675], ["Rh", "1f", 0.5, 0.5, 0], ["Rh", "2t", 0.5, 0.5, 0.3317], ["Zn", "1c", 0, 0, 0.5]], "relaxed_in": "r²SCAN", "starting_structure": "a calculated one from the Alexandria database"}, "ground_state": {"method": "r²SCAN", "program": "our DFT code", "energy_above_hull_meV_per_atom": 37, "magnetic_order": "antiferromagnetic"}, "notes_on_the_results": {"notes": ["The remaining notes are on the crystal's structure and ground state.", "The crystal's relaxation began in space group P4/mmm with 6 atoms in the primitive cell, and didn't keep that symmetry."]}, "run_times": {"this_property": ["Our DFT code, r²SCAN single point with Bader charges (12 atoms, 560 k-points, spin-polarised): 49 s on 16 vCPUs (AMD EPYC)."]}}